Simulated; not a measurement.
{"formula": "CsEr3Se5", "space_group": "Pnma", "property": "orbital make-up of the electronic states", "method": {"name": "r²SCAN+rVV10, with Löwdin's projections of the states", "program": "our DFT code", "known_error": "In our tests on 61 crystals, our DFT code and VASP agreed within 0.05 eV on a centre and 1 point on a share nine times in ten, but another choice of orbitals often changes a share by 10 to 60% of itself, and typically moves a centre by 0.1 eV, or by 0.3 for an early metal's d and 0.7 for a metal's p."}, "notes": ["Our DFT code projects the states on free atoms' orbitals, made orthogonal by Löwdin's method, and our own script averages over energy, so counts and shares are approximate.", "A shell's centre is the mean energy of the middle 80% of its filled states, over all its element's atoms, and its marks are the means around their 10% and 90% points. Its count includes its share of the bonds, so a formally empty shell has one too.", "Energies are from the valence-band top, and states are counted down to −17 eV. A shell may have gaps between its marks, so its centre is a mean and needn't be a level. Weight in a distant band can pull a mark far out, and the centre too.", "The shares of the highest filled and the lowest empty state are means over any states that are degenerate with them. Those within 0.3 eV can differ, since a flatter band nearby can outweigh that state.", "The rest of the states lies in shells that aren't named, such as most elements' outer s, or in no orbital, as between the atoms. Most metals' empty p shells aren't projected on, so their neighbours' counts and shares take in part of that weight.", "The empty d shell of Cs isn't projected on, so the other atoms' shares take in part of that weight.", "The d shell of Er is wide enough to take in part of the neighbours' states, so its weight in the filled states can be too high.", "These states are calculated without spin–orbit coupling, which would split Cs 5p and Se 4p.", "The remaining notes are on the crystal's structure and ground state.", "Er is calculated as trivalent, with its 4f electrons held in the core, so their moment and levels are left out. Its PAW file is pslibrary's, regenerated with an added f projector that was set by agreement with VASP.", "The gap in r²SCAN+rVV10 is typically 20 to 30% too narrow, by our tests."], "values": {"filled_shells": {"Cs 5p": {"electrons_per_atom": 6.0, "centre_eV": -8.05, "lower_mark_eV": -8.4, "upper_mark_eV": -7.8}, "Er 5d": {"electrons_per_atom": 1.8, "centre_eV": null, "lower_mark_eV": null, "upper_mark_eV": -1.1}, "Se 4p": {"electrons_per_atom": 4.7, "centre_eV": -1.78, "lower_mark_eV": -3.3, "upper_mark_eV": -0.7}}, "shares_within_0.3_eV_of_the_valence_band_top_percent": {"Se 4p": 94, "Er 5d": 4, "the rest": 2}, "shares_within_0.3_eV_of_the_conduction_band_bottom_percent": {"Er 5d": 79, "Se 4p": 12, "the rest": 10}, "shares_of_the_highest_filled_state_percent": {"Se 4p": 97, "Er 5d": 1, "the rest": 1}, "shares_of_the_lowest_empty_state_percent": {"Er 5d": 79, "Se 4p": 10, "the rest": 11}}, "structure": {"cell": {"a": 22.037, "b": 4.072, "c": 12.056}, "sites": [["Cs", "4c", 0.0888, 0.25, 0.1399], ["Er", "4c", 0.1761, 0.25, 0.7971], ["Er", "4c", 0.1963, 0.25, 0.4528], ["Er", "4c", 0.446, 0.25, 0.1098], ["Se", "4c", 0.0488, 0.25, 0.7702], ["Se", "4c", 0.0682, 0.25, 0.4459], ["Se", "4c", 0.303, 0.25, 0.7985], ["Se", "4c", 0.3163, 0.25, 0.124], ["Se", "4c", 0.3228, 0.25, 0.4524]], "relaxed_in": "r²SCAN+rVV10", "starting_structure": "a calculated one from the Materials Project"}, "ground_state": {"method": "r²SCAN+rVV10", "program": "our DFT code", "energy_above_hull_meV_per_atom": 0, "magnetic_order_without_4f_moments": "none"}, "notes_on_the_results": {"notes": ["Part of Er 5d lies far down, among the s bands, which pull its lower mark down to −11.4 eV, and can pull its centre too, which comes out at −3.00 eV, so neither is given as a value.", "The highest energy at which Cs 5p holds most of the states is −7.66 eV, and the next band begins 3.55 eV above that."]}, "run_times": {"this_property": ["Our DFT code, r²SCAN+rVV10 single point with density of states (36 atoms, 54 k-points, 210-point k-mesh for the density of states): 5.0 min on 16 vCPUs (AMD EPYC)."]}}